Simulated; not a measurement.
{"material": "TlCu2S2", "space_group": "I4/mmm (139)", "method": "Plane-wave PAW DFT in our DFT code, on a perfect, fully ordered crystal, which may really be disordered, or stable only at another pressure or temperature. The main method, r²SCAN, relaxed it at 0 K within its space group, and searched its primitive cell for a lower electronic or magnetic state. Its Fermi surface is in r²SCAN, PBEsol, LAK (the meta-GGA of Lebeda, Aschebrock and Kümmel), HSE06 and r²SCAN with spin–orbit coupling, all from that structure and any moments, with no further search. Spin–orbit coupling is left out unless it's named. The interpolated bands were cut into sheets at a row of energies, for a thermal mean at 295 K, and Chambers's formula was summed over the electrons' semiclassical orbits on them, without magnetic breakdown. Except in any section on phonons, the scattering isn't calculated. Every state is assumed to have either the same mean free path λ or the same relaxation time, whose size then cancels from the weak-field Hall coefficient.", "definitions": "The Hall tensor R is that of E = (R B) × J, and is negative for electrons. Its mean is a third of its trace. The Hall density is 1/|eR|, from that mean, and counts the carriers only for a single round pocket. ρλ is the resistivity times an equal path, and its mean is that of the mean conductivity. The Hall mobility is the size of the mean R over the mean resistivity, so in an anisotropic metal it mixes directions. It's left out where the anisotropy is extreme, or puts it above the mobility for every choice of axes. The ballistic conductance is per area of the named plane. x lies along a, y in the plane of a and b, and z at right angles to both.", "tests": "Our tests, as shares of a Hall tensor's largest component (or of 0.5e-10 m³/C, if that is more), for assumed scattering: in the main method, finer meshes and sheets moved about 4,000 metals' tensors at 0 K by a median 0.3%, about one in 100 by over 10%, and the worst by 56%. Our own sum over the triangles stands in for the orbits where the usual sheets failed, where ρλ differs over tenfold between directions, or where the tensors at 0 and 295 K lie very far apart. In PBEsol, VASP with BoltzTraP2 repeated 131 cells of up to 8 atoms within a median 2.5% for equal paths and 5% for equal times, though a tenth were over about 20% off, and the worst 73%. The finer settings moved the mean transverse magnetoresistance at 100 T nm by a median 0.3% of itself and up to 20%, where it's over 0.001%. HSE06's k-mesh is twice as coarse as the others', and neither it nor the phonons' meshes were tested.", "lab_check": "Our Hall coefficients missed their lab check, which was fixed beforehand for equal paths. In 15 nonmagnetic compounds at room temperature, two of them silicides and none an aluminide, the main method's differed from the measured ones by a median 59%, with one sign wrong, and 5 of 14 elements' signs were wrong too. For equal times the compounds' differed by 57%, with no sign wrong. With the phonons' own scattering they differed by 39%, with no sign wrong, in the 14 that gave a value. Most of the measurements are of films or were read off figures, and three doubtful ones were left out. Other studies of three of our worst misses, which we looked for only afterwards, differ from those used by up to tenfold and lie nearer to ours, so these figures may overstate our errors up to twofold.", "series": ["Crystals in I4/mmm with 2 Cu, 1 Tl and 2 X in the primitive cell: Hall coefficients"], "doubts": ["Some of these results are doubtful; see the notes after them."], "with_the_phonons'_scattering": "Its phonons weren't calculated, so its stability is unchecked too.", "Hall_coefficient_at_295_K_for_assumed_scattering_1e-10_m3_C": {"r²SCAN": {"equal_mean_free_paths": {"field along a": 3.72, "field along c": 4.34, "mean": 3.93}, "equal_relaxation_times": {"field along a": 2.05, "field along c": 2.28, "mean": 2.12}}, "PBEsol": {"equal_mean_free_paths": {"field along a": 3.64, "field along c": 4.19, "mean": 3.82}, "equal_relaxation_times": {"field along a": 1.73, "field along c": 2.05, "mean": 1.83}}, "LAK": {"equal_mean_free_paths": {"field along a": 3.49, "field along c": 4.47, "mean": 3.82}, "equal_relaxation_times": {"field along a": 2.08, "field along c": 2.43, "mean": 2.2}}, "HSE06": {"equal_mean_free_paths": {"field along a": 4.06, "field along c": 4.47, "mean": 4.2}, "equal_relaxation_times": {"field along a": 2.43, "field along c": 2.43, "mean": 2.43}}, "r²SCAN with spin–orbit coupling": {"equal_mean_free_paths": {"field along a": 3.78, "field along c": 4.34, "mean": 3.96}, "equal_relaxation_times": {"field along a": 2.39, "field along c": 2.32, "mean": 2.37}}}, "its_mean_for_equal_paths": {"sign": "All 5 methods with a value have it positive, though they share that assumption.", "range_across_methods_1e-10_m3_C": 0.38, "as_percent_of_their_mean_size": 9.6}, "from_that_mean": {"r²SCAN": {"sign": "as of holes", "Hall_density_1e22_per_cm3": 1.59, "Hall_density_per_atom": 0.306, "Hall_mobility_for_each_nm_of_path_cm2_V_s": 1.85}, "PBEsol": {"sign": "as of holes", "Hall_density_1e22_per_cm3": 1.63, "Hall_density_per_atom": 0.314, "Hall_mobility_for_each_nm_of_path_cm2_V_s": 1.85}, "LAK": {"sign": "as of holes", "Hall_density_1e22_per_cm3": 1.63, "Hall_density_per_atom": 0.315, "Hall_mobility_for_each_nm_of_path_cm2_V_s": 1.74}, "HSE06": {"sign": "as of holes", "Hall_density_1e22_per_cm3": 1.49, "Hall_density_per_atom": 0.286, "Hall_mobility_for_each_nm_of_path_cm2_V_s": 1.92}, "r²SCAN with spin–orbit coupling": {"sign": "as of holes", "Hall_density_1e22_per_cm3": 1.57, "Hall_density_per_atom": 0.303, "Hall_mobility_for_each_nm_of_path_cm2_V_s": 1.88}}, "by_band_in_r²SCAN_for_equal_paths": {"about": "The bands near the Fermi level, upwards in energy, but for those with next to no part. Two that a screw axis sticks together on a face of the zone count as one.", "bands": [{"percent_of_the_conductivity": 2.5, "part_of_the_mean_Hall_coefficient_1e-10_m3_C": 0.986}, {"percent_of_the_conductivity": 36.2, "part_of_the_mean_Hall_coefficient_1e-10_m3_C": 2.83}, {"percent_of_the_conductivity": 61.4, "part_of_the_mean_Hall_coefficient_1e-10_m3_C": 0.116}]}, "magnetoresistance": {"about": "The rise of the resistivity in a field, in % and to no finer than 0.001, for equal paths. It depends only on the field times the path. A mean is over fields and currents along x, y and z. These values have no lab check.", "transverse_mean": {"r²SCAN": {"100 T nm": 0.88, "1000 T nm": 36.0}, "PBEsol": {"100 T nm": 0.99, "1000 T nm": 38.0}, "LAK": {"100 T nm": 0.8, "1000 T nm": 35.0}, "HSE06": {"100 T nm": 0.77, "1000 T nm": 34.0}, "r²SCAN with spin–orbit coupling": {"100 T nm": 0.86, "1000 T nm": 37.0}}, "longitudinal_mean": {"r²SCAN": {"100 T nm": 0.46, "1000 T nm": 17.0}, "PBEsol": {"100 T nm": 0.47, "1000 T nm": 16.0}, "LAK": {"100 T nm": 0.48, "1000 T nm": 19.0}, "HSE06": {"100 T nm": 0.44, "1000 T nm": 17.0}, "r²SCAN with spin–orbit coupling": {"100 T nm": 0.43, "1000 T nm": 16.0}}, "in_r²SCAN_at_100_T_nm": {"field along x": {"current along x": 0.14, "current along y": 0.32, "current along z": 1.6}, "field along y": {"current along x": 0.32, "current along y": 0.14, "current along z": 1.6}, "field along z": {"current along x": 0.68, "current along y": 0.68, "current along z": 1.1}}}, "Fermi_surface": {"r²SCAN": {"rho_lambda_1e-16_ohm_m2": {"along a": 16.2, "along c": 55.0, "mean": 21.2}, "mean_speed_1e5_m_s": 3.59, "ballistic_conductance_1e15_S_m2": {"(001)": 0.181, "(100)": 0.422, "(110)": 0.407, "(101)": 0.41, "(111)": 0.404}}, "PBEsol": {"rho_lambda_1e-16_ohm_m2": {"along a": 16.0, "along c": 49.1, "mean": 20.7}, "mean_speed_1e5_m_s": 3.63, "ballistic_conductance_1e15_S_m2": {"(001)": 0.195, "(100)": 0.427, "(110)": 0.416, "(101)": 0.415, "(111)": 0.413}}, "LAK": {"rho_lambda_1e-16_ohm_m2": {"along a": 16.5, "along c": 63.7, "mean": 21.9}, "mean_speed_1e5_m_s": 3.38, "ballistic_conductance_1e15_S_m2": {"(001)": 0.165, "(100)": 0.415, "(110)": 0.396, "(101)": 0.403, "(111)": 0.392}}, "HSE06": {"rho_lambda_1e-16_ohm_m2": {"along a": 16.6, "along c": 61.5, "mean": 21.9}, "mean_speed_1e5_m_s": 4.85, "ballistic_conductance_1e15_S_m2": {"(001)": 0.167, "(100)": 0.415, "(110)": 0.394, "(101)": 0.403, "(111)": 0.39}}, "r²SCAN with spin–orbit coupling": {"rho_lambda_1e-16_ohm_m2": {"along a": 16.2, "along c": 53.7, "mean": 21.1}, "mean_speed_1e5_m_s": 3.57, "ballistic_conductance_1e15_S_m2": {"(001)": 0.184, "(100)": 0.424, "(110)": 0.409, "(101)": 0.412, "(111)": 0.405}}}, "at_0_K": {"Hall_coefficient_1e-10_m3_C": {"r²SCAN": {"equal_mean_free_paths": {"field along a": 3.9, "field along c": 4.34, "mean": 4.04}, "equal_relaxation_times": {"field along a": 2.07, "field along c": 2.27, "mean": 2.14}}}, "largest_change_of_a_component_with_finer_meshes_and_sheets_in_r²SCAN": {"equal_mean_free_paths": {"1e-10_m3_C": 0.017, "percent_of_the_largest_component": 0.4}, "equal_relaxation_times": {"1e-10_m3_C": 0.015, "percent_of_the_largest_component": 0.6}}}, "copper_calculated_likewise": {"Hall_coefficient_at_295_K_1e-10_m3_C": {"with_the_phonons'_scattering": {"r²SCAN": -0.399, "PBEsol": -0.389, "RPBE": -0.477}, "equal_mean_free_paths": {"r²SCAN": -0.357, "PBEsol": -0.358, "LAK": -0.35, "HSE06": -0.375}, "equal_relaxation_times": {"r²SCAN": -0.452, "PBEsol": -0.453, "LAK": -0.444, "HSE06": -0.472}}, "transverse_magnetoresistance_at_100_T_nm_percent": {"r²SCAN": 0.027, "PBEsol": 0.027, "LAK": 0.027, "HSE06": 0.028}}, "structure_in_r²SCAN": {"conventional_cell": {"lengths_A": [3.7625, 3.7625, 13.601], "angles_deg": [90.0, 90.0, 90.0]}, "primitive_vectors_A": [[-1.8813, 1.8813, 6.8005], [1.8813, -1.8813, 6.8005], [1.8813, 1.8813, -6.8005]], "fractional_sites": [["Tl", 0.0, 0.0, 0.0], ["Cu", 0.75, 0.25, 0.5], ["Cu", 0.25, 0.75, 0.5], ["S", 0.3516, 0.3516, 0.0], ["S", 0.6484, 0.6484, 0.0]]}, "notes_on_the_results": {"doubts": ["In HSE06 the program warned of a possible lower state, with a gap or unpaired spins, though true metals can get that warning too. None was searched for.", "In r²SCAN its ρλ differs 3.4-fold between directions, so a polycrystal's Hall coefficient can lie far from this mean."]}, "run_times": ["r²SCAN relaxation of the crystal, with a search for lower electronic states, in our DFT code (5 atoms): 358 s on 32 vCPUs (Intel Xeon).", "r²SCAN Fermi sheets at 295 K, with their orbits in a magnetic field, in our DFT code (5 atoms): 109 s on 16 vCPUs (AMD EPYC).", "r²SCAN Fermi sheets at 0 K, with their orbits in a magnetic field, in our DFT code, 2 runs (5 atoms): 41 to 46 s each on 16 vCPUs (AMD EPYC, Intel Xeon).", "PBEsol Fermi sheets at 295 K, with their orbits in a magnetic field, in our DFT code (5 atoms): 76 s on 16 vCPUs (AMD EPYC).", "LAK Fermi sheets at 295 K, with their orbits in a magnetic field, in our DFT code (5 atoms): 101 s on 16 vCPUs (Intel Xeon).", "HSE06 Fermi sheets at 295 K, with their orbits in a magnetic field, in our DFT code (5 atoms): 132 s on 16 vCPUs (Intel Xeon).", "r²SCAN with spin–orbit coupling Fermi sheets at 295 K, with their orbits in a magnetic field, in our DFT code (5 atoms): 163 s on 16 vCPUs (Intel Xeon)."]}